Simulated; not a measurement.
{"material": "amorphous HfAl₂O₅", "defect": "Ir in place of Al", "method": "These results are calculated by density functional theory, in the hybrid HSE06 unless a key names another functional. The film is modelled by 6 periodic cells, with no surface, which were chosen from 8 for a low energy and a wide gap. First the learned potential PET-MAD-S 1.6 quenched them from the melt at about 70 K/ps, with springs to keep hot anions from pairing. r²SCAN then aged each by keeping whichever of over 100 local disturbances lowered it, and r²SCAN+rVV10 relaxed it to zero stress. Plain r²SCAN then relaxed its atoms once more. Each site is a random Al atom of a cell. The film only relaxes about the defect, and isn't melted or annealed with it, so an impurity that was there during growth may be bonded otherwise. Our plane-wave PAW DFT code relaxed each charge at fixed volume and spin, first in r²SCAN (500 eV) from distorted starts and from the neighbouring charges' structures, and then in HSE06 (450 eV) from the best of those, at the k-point (¼, ¼, ¼), with Γ too for the band edges. Spin–orbit coupling and zero-point motion are left out. Charged cells have Kumagai and Oba's correction, and vertical levels that of Gake et al., both in our own code, with the film's dielectric constants from perturbation theory in r²SCAN, at Γ in one to three of its cells.", "known_error": "In our tests, mostly on vacancies, H and main-group guests in oxides and nitrides, a site's thermodynamic level in HSE06 moved by 0.05 eV in VASP at the same structures (root mean square), by 0.2 in a cell four times as large, and by 0.2 with 60% more starts, which moved a mean of six sites by 0.1. Most hardly moved, and a few by 1 eV or more. Those starts moved HSE06's vertical levels by 0.4 eV, and formation energies in both HSE06 and r²SCAN by 0.2, apart from two sites in Si₃N₄. Where we compared them, HSE06's gaps of such cells lay from about 1.5 eV under measured ones (SiO₂ and AlN) to about 1 over (Nb₂O₅), so whether a level near an edge is in a real film's gap isn't settled.", "check_against_measurements": "In HSE06, eleven vertical levels in amorphous oxides were 0.9 eV from measured absorption, photoemission and detrapping energies (root mean square), which misses our bar of 0.6, though an absorption also has the attraction that these leave out. The error in a change was 1.2 eV, against 2.1 for predicting none. HSE06's thermodynamic levels in two silicate glasses failed against redox potentials in melts: under 80% of pairs were in order, and changes were worse than predicting none. A melt compensates each charge and these cells don't, and the errors follow the defect's charge, by about 1 eV for each unit.", "definitions": "A level is the Fermi level at which two relaxed charges are equal in energy, whatever barrier lies between them. A vertical level keeps the atoms of its first charge, and has no attraction between electron and hole. Each method's edges are its own highest filled and lowest empty levels of the same cell with nothing added. They can be tail states, and they and the film's own traps can lie on the miscoordinated atoms that a fast quench leaves. U is the level at which a charge gains an electron less that at which it loses one. It is given only at sites where every carrier is on or beside the defect, and the spin on the Ir changes in both steps with no bond between anions made or broken, so its mean needn't be the difference of the mean levels. A carrier counts as spread if under about half of it lies in a sphere of 15 atoms' volume. So small a cell can't hold a shallow, hydrogen-like state. A state with no unpaired electron is spin-restricted. Each method has its own state of each charge, which is the lowest that it found, except that one with a spread carrier has to be 0.7 eV lower to count, and one with a carrier trapped elsewhere 0.5 eV. Charges that weren't tried can be lower, as the film itself can trap further carriers. A bond is any contact within 0.45 Å of the covalent radii's sum that no third atom bridges at over 80°. Formation energies have the Fermi level at the method's own valence edge, and exchange atoms with fcc Ir and fcc Al. They leave out what the glass itself gained, where undoing the defect shows a gain. If the Ir held all the change, its formal valence would be the charge plus 3. An atom's spin or share is that in its Voronoi cell.", "charges_tried": ["+2", "+1", "0", "−1", "−2"], "site": "2 of 6", "place_angstrom": [0.74, 5.28, 6.14], "bonds_of_the_Al_that_was_there_in_r2scan": "O at 1.74, O at 1.75, O at 1.80, O at 1.83, O at 2.02 Å", "the_host_cells_atoms_by_number_of_bonds_in_r2scan": {"Al": {"4": 13, "5": 8, "6": 7}, "Hf": {"6": 6, "7": 7, "8": 1}, "O": {"2": 2, "3": 49, "4": 19}}, "structure_before_relaxing_made_from_the_r2scan_host": {"lattice_angstrom": [[10.732, -0.236, -0.228], [-0.23, 10.615, 0.02], [-0.227, 0.023, 10.949]], "positions_angstrom": {"Al1": [4.7, 9.43, 9.65], "Al2": [2.92, 1.14, 8.83], "Al3": [5.49, 3.4, 0.52], "Al4": [5.31, 6.59, 3.25], "Al5": [2.24, 4.52, 8.93], "Al6": [5.73, 9.26, 7.14], "Al7": [6.22, 8.2, 0.74], "Al8": [2.58, 7.55, 4.81], "Al9": [5.25, 9.54, 4.17], "Al10": [9.05, 7.23, 0.06], "Al11": [7.95, 2.32, 3.15], "Al12": [4.5, 2.11, 3.25], "Al13": [7.86, 7.38, 3.32], "Al14": [5.04, 6.18, 6.59], "Al15": [5.91, 1.43, 9.15], "Al16": [9.43, 2.27, 7.7], "Al17": [-0.6, 1.37, 5.15], "Al18": [4.65, 0.27, 1.13], "Al19": [2.67, 4.89, 3.55], "Al20": [5.08, 3.78, 8.22], "Al21": [10.55, 3.86, 3.59], "Al22": [0.62, 2.43, 10.45], "Al23": [8.09, 4.91, 1.52], "Al24": [1.06, 1.83, 2.57], "Al25": [8.66, 4.99, 9.36], "Al26": [5.43, 4.01, 4.84], "Al27": [6.66, 6.83, 8.88], "Hf28": [8.53, -0.19, 9.1], "Hf29": [0.55, 10.45, 7.16], "Hf30": [2.9, 3.01, 6.3], "Hf31": [6.69, 1.67, 5.87], "Hf32": [3.79, 6.57, 0.07], "Hf33": [2.6, 7.97, 8.03], "Hf34": [10.46, 7.96, 4.89], "Hf35": [9.47, 9.7, 1.72], "Hf36": [1.23, 9.52, 10.48], "Hf37": [2.37, 10.08, 3.18], "Hf38": [0.43, 5.35, 0.76], "Hf39": [8.85, 2.06, 0.38], "Hf40": [9.8, 7.6, 8.19], "Hf41": [8.47, 5.2, 6.17], "O42": [7.37, 1.32, 10.04], "O43": [5.61, 3.12, 9.79], "O44": [8.56, 1.0, 2.12], "O45": [9.34, 3.96, -0.15], "O46": [6.26, 10.12, 8.63], "O47": [1.96, 6.53, 0.77], "O48": [9.52, 6.05, 1.44], "O49": [4.96, 7.33, 1.59], "O50": [9.13, 8.64, 3.42], "O51": [10.24, 9.81, 8.72], "O52": [1.07, 6.51, 4.94], "O53": [5.51, 7.72, 10.0], "O54": [2.69, 1.59, 3.19], "O55": [4.2, 3.96, 3.42], "O56": [10.38, 6.22, 6.79], "O57": [1.9, 4.11, 4.96], "O58": [4.45, 4.78, 0.48], "O59": [4.18, 9.16, 7.9], "O60": [0.35, -0.11, 5.1], "O61": [10.02, 4.21, 5.24], "O62": [8.95, 3.92, 7.9], "O63": [4.89, 0.15, 2.99], "O64": [1.16, 4.1, 10.24], "O65": [5.64, 5.45, 8.22], "O66": [8.44, 1.53, 4.71], "O67": [5.61, 9.82, 0.44], "O68": [3.46, 6.46, 3.61], "O69": [-0.24, 8.7, 0.62], "O70": [7.01, 5.95, 2.56], "O71": [1.09, 4.65, 2.64], "O72": [3.33, 3.12, 8.55], "O73": [2.4, 1.25, 7.08], "O74": [1.44, 8.68, 6.45], "O75": [8.18, 8.29, 9.41], "O76": [8.15, 6.2, 7.97], "O77": [7.16, 3.35, 1.19], "O78": [6.3, 2.51, 3.73], "O79": [7.91, 8.2, 1.21], "O80": [7.03, 3.76, 5.82], "O81": [9.57, 8.8, 6.56], "O82": [0.73, 0.12, 2.37], "O83": [0.29, 2.5, 1.15], "O84": [4.73, 2.02, 1.36], "O85": [9.45, 0.06, -0.01], "O86": [5.92, 10.25, 5.67], "O87": [3.42, 6.95, 6.39], "O88": [2.99, 6.09, 9.05], "O89": [5.65, 2.14, 7.56], "O90": [9.93, 6.18, 9.88], "O91": [-0.16, 1.77, 6.82], "O92": [1.49, 4.33, 7.38], "O93": [4.53, 2.18, 5.2], "O94": [6.24, 8.18, 3.67], "O95": [9.89, 1.83, 9.33], "O96": [4.4, 0.63, 9.7], "O97": [8.98, 3.76, 2.75], "O98": [2.82, 10.04, 1.22], "O99": [1.99, 10.06, 8.61], "O100": [8.11, 1.12, 7.39], "O101": [6.15, 7.59, 7.14], "O102": [7.46, 5.95, 10.43], "O103": [1.76, 1.18, 10.21], "O104": [3.13, 8.56, 10.18], "O105": [1.31, 8.53, 3.74], "O106": [0.9, 7.92, 9.18], "O107": [0.13, 2.37, 3.92], "O108": [3.63, 9.02, 4.52], "O109": [5.69, 5.81, 4.9], "O110": [8.69, 6.62, 4.74], "O111": [4.43, 4.34, 6.48], "Ir112": [0.74, 5.28, 6.14]}}, "gap_in_hse06_ev": 5.89, "gap_in_r2scan_ev": 4.81, "levels": [{"charges": "+2/+1", "above_valence_edge_in_hse06_ev": 1.27, "below_conduction_edge_in_hse06_ev": 4.62, "above_valence_edge_in_r2scan_ev": 0.73}, {"charges": "+1/0", "above_valence_edge_in_hse06_ev": 2.43, "below_conduction_edge_in_hse06_ev": 3.46, "above_valence_edge_in_r2scan_ev": 1.65}, {"charges": "0/−1", "above_valence_edge_in_hse06_ev": 3.52, "below_conduction_edge_in_hse06_ev": 2.37, "above_valence_edge_in_r2scan_ev": 2.61}, {"charges": "−1/−2", "above_valence_edge_in_hse06_ev": 4.05, "below_conduction_edge_in_hse06_ev": 1.83, "above_valence_edge_in_r2scan_ev": 3.22}], "vertical_levels": [{"from_charge": "+2", "to_charge": "+1", "above_valence_edge_in_hse06_ev": 2.32, "below_conduction_edge_in_hse06_ev": 3.57}, {"from_charge": "+1", "to_charge": "+2", "above_valence_edge_in_hse06_ev": 0.31, "below_conduction_edge_in_hse06_ev": 5.58}, {"from_charge": "+1", "to_charge": "0", "above_valence_edge_in_hse06_ev": 3.46, "below_conduction_edge_in_hse06_ev": 2.42}, {"from_charge": "0", "to_charge": "+1", "above_valence_edge_in_hse06_ev": 1.1, "below_conduction_edge_in_hse06_ev": 4.78}, {"from_charge": "0", "to_charge": "−1", "above_valence_edge_in_hse06_ev": 5.63, "below_conduction_edge_in_hse06_ev": 0.25}, {"from_charge": "−1", "to_charge": "0", "above_valence_edge_in_hse06_ev": 1.98, "below_conduction_edge_in_hse06_ev": 3.9}, {"from_charge": "−1", "to_charge": "−2", "above_valence_edge_in_hse06_ev": 5.49, "below_conduction_edge_in_hse06_ev": 0.4}, {"from_charge": "−2", "to_charge": "−1", "above_valence_edge_in_hse06_ev": 2.75, "below_conduction_edge_in_hse06_ev": 3.14}], "u_by_charge_in_hse06_ev": {"+1": 1.16, "0": 1.09, "−1": 0.54}, "states_in_hse06": [{"charge": "+2", "unpaired_electrons": 2, "carriers": "on or beside the defect", "lowest_of_the_charges_tried_at_fermi_levels": "below 1.27 eV", "formation_energy_in_r2scan_ev": 5.85, "correction_included_in_hse06_ev": 0.97, "bonds_of_the_added_Ir": "O at 1.84, O at 1.85, O at 1.93, O at 1.93, O at 2.00, O at 2.32 Å", "atoms_with_most_spin": [{"atom": "Ir112", "spin": 1.18}, {"atom": "O92", "spin": 0.32, "from_the_added_atom_angstrom": 1.9, "bonds": "Al at 1.79, Ir at 1.85, Hf at 2.36 Å"}, {"atom": "O52", "spin": 0.25, "from_the_added_atom_angstrom": 1.8, "bonds": "Ir at 1.84, Al at 1.91, Hf at 2.22 Å"}, {"atom": "O56", "spin": 0.11, "from_the_added_atom_angstrom": 1.9, "bonds": "Ir at 1.93, Hf at 2.12, Hf at 2.30, Hf at 2.76 Å"}], "other_minima": [{"uncorrected_energy_over_this_in_hse06_ev": 0.3, "unpaired_electrons": 0}, {"uncorrected_energy_over_this_in_hse06_ev": 0.99, "unpaired_electrons": 4}], "unpaired_electrons_tried_in_either_method": [0, 2, 4], "starts": {"HSE06": 3, "r²SCAN": 18}, "largest_force_ev_per_angstrom": 0.033, "relaxed_positions_of_atoms_that_moved_over_0.15_angstrom": {"Al5": [2.34, 4.45, 9.02], "Al8": [2.55, 7.61, 4.68], "Al19": [2.78, 4.87, 3.43], "Hf30": [3.08, 2.87, 6.28], "Hf34": [10.39, 8.14, 4.86], "O52": [0.94, 6.59, 4.73], "O57": [2.18, 4.21, 5.0], "O58": [4.42, 4.72, 0.33], "O61": [10.24, 4.32, 5.3], "O87": [3.06, 6.68, 6.35], "O92": [1.51, 4.19, 7.46], "O97": [8.97, 3.82, 2.89], "Ir112": [1.1, 5.45, 6.16]}}, {"charge": "+1", "unpaired_electrons": 1, "carriers": "on or beside the defect", "lowest_of_the_charges_tried_at_fermi_levels": "above 1.27 eV and below 2.43 eV", "formation_energy_in_r2scan_ev": 6.58, "correction_included_in_hse06_ev": 0.34, "bonds_of_the_added_Ir": "O at 1.90, O at 1.94, O at 1.94, O at 1.98, O at 2.02, O at 2.34 Å", "atoms_with_most_spin": [{"atom": "Ir112", "spin": 0.66}, {"atom": "O56", "spin": 0.11, "from_the_added_atom_angstrom": 1.9, "bonds": "Ir at 1.94, Hf at 2.09, Hf at 2.29, Hf at 2.69 Å"}], "other_minima": [{"uncorrected_energy_over_this_in_hse06_ev": 0.69, "unpaired_electrons": 3}], "unpaired_electrons_tried_in_either_method": [1, 3, 5], "starts": {"HSE06": 3, "r²SCAN": 14}, "largest_force_ev_per_angstrom": 0.012, "relaxed_positions_of_atoms_that_moved_over_0.15_angstrom": {"Al8": [2.5, 7.6, 4.66], "Al19": [2.77, 4.87, 3.43], "Al23": [8.1, 4.91, 1.71], "Hf34": [10.41, 8.09, 4.86], "O52": [0.92, 6.61, 4.67], "O57": [2.17, 4.23, 4.99], "O61": [10.21, 4.3, 5.34], "O87": [3.09, 6.71, 6.34], "O92": [1.5, 4.06, 7.46], "O97": [8.98, 3.82, 2.92], "Ir112": [1.11, 5.47, 6.18]}}, {"charge": "0", "unpaired_electrons": 0, "carriers": "on or beside the defect", "lowest_of_the_charges_tried_at_fermi_levels": "above 2.43 eV and below 3.52 eV", "formation_energy_in_r2scan_ev": 8.22, "bonds_of_the_added_Ir": "O at 1.94, O at 1.98, O at 2.02, O at 2.04, O at 2.10, O at 2.48 Å", "other_minima": [{"uncorrected_energy_over_this_in_hse06_ev": 0.43, "unpaired_electrons": 2}], "unpaired_electrons_tried_in_either_method": [0, 2, 4], "starts": {"HSE06": 2, "r²SCAN": 13}, "largest_force_ev_per_angstrom": 0.014, "relaxed_positions_of_atoms_that_moved_over_0.15_angstrom": {"Al16": [10.14, 2.74, 7.76], "Al22": [0.72, 2.44, 10.57], "Al26": [5.65, 4.07, 4.74], "Hf30": [3.23, 2.78, 6.2], "Hf31": [6.85, 1.61, 5.95], "O52": [1.0, 6.52, 4.77], "O57": [2.16, 4.06, 5.11], "O61": [10.19, 4.21, 5.42], "O64": [1.34, 4.09, 10.49], "O72": [3.34, 3.2, 8.42], "O87": [3.19, 6.68, 6.38], "O92": [0.89, 3.97, 7.88], "O93": [4.56, 1.84, 5.13], "O95": [10.04, 1.97, 9.34], "O97": [8.99, 3.84, 2.89], "O100": [8.08, 0.97, 7.32], "O111": [4.62, 4.24, 6.38], "Ir112": [1.11, 5.34, 6.3]}}, {"charge": "−1", "unpaired_electrons": 1, "carriers": "on or beside the defect", "lowest_of_the_charges_tried_at_fermi_levels": "above 3.52 eV and below 4.05 eV", "formation_energy_in_r2scan_ev": 10.83, "correction_included_in_hse06_ev": -0.07, "bonds_of_the_added_Ir": "O at 1.97, O at 2.03, O at 2.05, O at 2.11, O at 2.22 Å", "atoms_with_most_spin": [{"atom": "Ir112", "spin": 0.72}, {"atom": "O61", "spin": 0.12, "from_the_added_atom_angstrom": 2.2, "bonds": "Al at 1.76, Hf at 2.00, Ir at 2.22 Å"}], "unpaired_electrons_tried_in_either_method": [1, 3], "starts": {"HSE06": 1, "r²SCAN": 13}, "largest_force_ev_per_angstrom": 0.021, "relaxed_positions_of_atoms_that_moved_over_0.15_angstrom": {"Al5": [1.97, 4.5, 8.79], "Al16": [9.79, 2.51, 7.71], "Al19": [2.65, 4.91, 3.72], "Al26": [5.58, 4.05, 4.76], "Hf30": [3.22, 2.79, 6.22], "Hf31": [6.82, 1.66, 5.98], "O57": [2.06, 3.96, 5.15], "O61": [9.89, 4.03, 5.32], "O62": [8.76, 3.93, 7.98], "O64": [1.28, 4.14, 10.42], "O72": [3.24, 3.23, 8.38], "O78": [6.32, 2.65, 3.65], "O91": [-0.23, 1.54, 6.82], "O92": [0.63, 3.72, 7.95], "O93": [4.64, 1.92, 5.15], "O100": [8.17, 1.26, 7.43], "O111": [4.57, 4.31, 6.4], "Ir112": [1.0, 5.15, 6.45]}}, {"charge": "−2", "unpaired_electrons": 0, "carriers": "on or beside the defect", "lowest_of_the_charges_tried_at_fermi_levels": "above 4.05 eV", "formation_energy_in_r2scan_ev": 14.05, "correction_included_in_hse06_ev": 0.06, "bonds_of_the_added_Ir": "O at 2.01, O at 2.04, O at 2.06, O at 2.12, Al at 2.42, O at 2.47, Hf at 3.49 Å", "unpaired_electrons_tried_in_either_method": [0, 2, 4], "starts": {"HSE06": 1, "r²SCAN": 12}, "largest_force_ev_per_angstrom": 0.018, "relaxed_positions_of_atoms_that_moved_over_0.15_angstrom": {"Al5": [2.01, 4.55, 8.71], "Al16": [9.78, 2.44, 7.69], "Al18": [4.59, 0.23, 1.27], "Al19": [2.55, 4.98, 3.88], "Al22": [0.65, 2.55, 10.35], "Hf29": [0.64, 10.34, 7.06], "Hf30": [3.22, 2.8, 6.24], "Hf31": [6.83, 1.64, 5.99], "Hf33": [2.61, 7.78, 8.04], "Hf34": [10.51, 7.66, 4.9], "Hf37": [2.13, 10.05, 3.34], "O43": [5.42, 3.11, 9.8], "O52": [1.31, 6.26, 4.99], "O55": [4.07, 3.91, 3.65], "O57": [1.95, 3.85, 5.21], "O58": [4.52, 4.82, 0.68], "O60": [0.72, -0.03, 4.94], "O61": [9.74, 3.99, 5.15], "O62": [8.79, 3.9, 7.93], "O63": [5.03, 0.2, 3.03], "O64": [1.32, 4.2, 10.38], "O66": [8.45, 1.39, 4.64], "O71": [1.07, 4.66, 2.8], "O72": [3.26, 3.19, 8.38], "O74": [1.55, 8.52, 6.37], "O77": [7.16, 3.4, 1.02], "O78": [6.32, 2.72, 3.58], "O81": [9.72, 8.76, 6.42], "O87": [3.65, 7.01, 6.38], "O91": [-0.22, 1.47, 6.76], "O92": [0.63, 3.56, 8.03], "O93": [4.7, 1.96, 5.16], "O97": [8.96, 3.7, 2.59], "O105": [1.28, 8.33, 3.74], "O111": [4.57, 4.32, 6.42], "Ir112": [1.0, 5.05, 6.57]}}]}